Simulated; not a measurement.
{"formula": "Ca2Pt4CuGa3", "space_group": "P-4m2", "property": "Bader charges", "method": {"name": "r²SCAN, with Bader's analysis of the density", "program": "our DFT code", "known_error": "In our tests on over 100 crystals, our DFT code's and VASP's mean charges of an element differed by 0.01 e in the median, and by about 0.3 e at most, in perchlorates, where our DFT code's match a calculation with all the electrons."}, "notes": ["Sites are numbered by element in the order of the structure's list, and are given only where an element's atoms differ by 0.05 e or more.", "A Bader charge is not an oxidation state: in a salt it's usually smaller, and in an alloy it also counts how the atoms share the space.", "Our own script averages the atoms' charges, and gives any maximum of the density on a bond between two like atoms of a non-metal or metalloid to those atoms.", "Electrons between the atoms, as in an electride, count as an atom's unless the density has a maximum there.", "The values leave out spin–orbit coupling."], "values": {"mean_charges_e": {"Ca": 1.46, "Pt": -1.14, "Cu": 0.13, "Ga": 0.5}, "charges_of_unlike_sites_e": {"Pt1": -0.88, "Pt2": -0.88, "Pt3": -1.39}, "mean_basin_volumes_Å3": {"Ca": 13.3, "Pt": 24.6, "Cu": 13.8, "Ga": 14.4}}, "structure": {"cell": {"a": 4.099, "c": 10.839}, "sites": [["Ca", "2g", 0, 0.5, 0.2574], ["Pt", "1a", 0, 0, 0], ["Pt", "1b", 0.5, 0.5, 0], ["Pt", "2g", 0, 0.5, 0.639], ["Cu", "1c", 0.5, 0.5, 0.5], ["Ga", "1d", 0, 0, 0.5], ["Ga", "2g", 0, 0.5, 0.8654]], "relaxed_in": "r²SCAN", "starting_structure": "a calculated one from the Alexandria database"}, "ground_state": {"method": "r²SCAN", "program": "our DFT code", "energy_above_hull_meV_per_atom": 15, "magnetic_order": "none"}, "run_times": {"this_property": ["Our DFT code, r²SCAN single point with Bader charges (10 atoms, 486 k-points): 46 s on 4 vCPUs (AMD EPYC)."]}}